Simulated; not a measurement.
{"formula": "EuPdIn2", "space_group": "Cmcm", "property": "magnetic ordering temperature, exchange couplings and magnons", "method": {"name": "r²SCAN+U (U = 5.4 eV on Eu) linear response, with a classical Monte Carlo", "program": "The DFT code and UppASD 6.0.2"}, "notes": ["The spins are turned slightly, with all the electrons free to relax, and the energy is mapped on E = −Σ J e·e over pairs of unit vectors, so a positive J favours parallel spins.", "The magnons are from linear spin-wave theory without anisotropy, and the long waves depend too much on distant couplings to be settled. The higher magnons would be broadened by the electrons' spin flips.", "The Curie–Weiss temperature is much rougher than an ordering temperature, and can have the wrong sign where couplings compete.", "A coupling's neighbours are the number of such pairs that an atom of its first site has, on average.", "The remaining notes are on the crystal's structure and ground state.", "r²SCAN puts Eu's filled 4f levels too high, which narrows the gap of a compound of divalent Eu or closes it, and its volume can be 5% too small.", "r²SCAN can choose the wrong magnetic order in a metal."], "caution": "Some of these results are doubtful; see the notes after them.", "values": {"curie_temperature_K": 25, "mean_field_temperature_K": 35, "curie_weiss_temperature_K": 35, "model_keeps_the_order": true, "magnon_bandwidth_meV": 5.2, "mean_spins_with_what_they_induce_μB": {"Eu": 7.19}, "chief_couplings": [{"pair": "Eu–Eu", "distance_Å": 4.15, "neighbours": 2, "J_meV": 1.2}, {"pair": "Eu–Eu", "distance_Å": 4.56, "neighbours": 2, "J_meV": -0.67}, {"pair": "Eu–Eu", "distance_Å": 5.76, "neighbours": 4, "J_meV": 0.83}, {"pair": "Eu–Eu", "distance_Å": 5.98, "neighbours": 4, "J_meV": 0.25}, {"pair": "Eu–Eu", "distance_Å": 6.16, "neighbours": 4, "J_meV": 1.06}, {"pair": "Eu–Eu", "distance_Å": 8.06, "neighbours": 4, "J_meV": 0.29}, {"pair": "Eu–Eu", "distance_Å": 10.01, "neighbours": 2, "J_meV": -0.26}, {"pair": "Eu–Eu", "distance_Å": 10.01, "neighbours": 4, "J_meV": -0.12}]}, "structure": {"cell": {"a": 4.555, "b": 10.58, "c": 7.827}, "sites": [["Eu", "4c", 0, 0.0653, 0.25], ["Pd", "4c", 0, 0.7836, 0.25], ["In", "8f", 0, 0.3533, 0.053]], "relaxed_in": "r²SCAN", "starting_structure": "a calculated one from the Materials Project"}, "ground_state": {"method": "r²SCAN", "program": "dft", "energy_above_hull_meV_per_atom": 0, "magnetic_order": "ferromagnetic"}, "notes_on_the_results": {"notes": ["Europium's couplings are weak, so they can be sensitive to the PAW data, to the U, and to the orbitals on which that acts, which here are orthogonalised pseudo-atomic ones.", "In this calculation it is a metal.", "All of one atom's couplings add up to: Eu +9.03 meV. The model fades them out between 12 and 24 Å, and each sum is of the faded ones, though the chief couplings are given whole.", "In the model this order is stable against every small turn, so no spiral, canting or other order lies lower. But the DFT code, with all the couplings that its k-mesh gives and none faded out, warned that the order is unstable. So it is doubtful that the order holds, though the model keeps it.", "The order's stiffness depends on distant couplings, which fade out of the model between 12 and 24 Å, so the Monte Carlo's figure is rough. Couplings that oppose this order cancel 40% of those that favour it. The Monte Carlo's figure is sensitive to errors in that share.", "The response is on a k-mesh of 756 points, with a smearing of 0.1 eV.", "A metal's distant couplings converge slowly. In our test on 142 metals of up to 16 atoms, by the force theorem, a k-mesh 1.5 times as fine, with the couplings faded out by 36 Å, changed the mean-field temperature by a median 1%. It changed those stiffnesses and magnon speeds that we would give as values by a median 3%, and one in ten by over 14%, and it reversed the order's stability against small turns in 9 of the metals.", "The remaining notes are on the crystal's structure and ground state.", "Learned potentials relaxed some other structures of this formula and put them higher, and DFT didn't calculate them, so one may still be lower."]}, "run_times": {"this_property": ["r²SCAN+U single point (8 atoms, 80 k-points, spin-polarised, light settings): 16 s on 4 vCPUs (AMD EPYC).", "r²SCAN+U single point with exchange couplings (8 atoms, 756 k-points, spin-polarised): 5.6 min on 16 vCPUs (Intel Xeon).", "UppASD, classical Heisenberg Monte Carlo temperature scan with the model's ground state and spin waves (2 spins and 624 couplings per cell, supercells of some thousands of spins): 4.5 min on 2 vCPUs (AMD EPYC).", "Together these used 99 vCPU-minutes."]}}